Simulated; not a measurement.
{"formula": "CoRh2Se4", "space_group": "C2/m", "property": "surface energy and work function", "of": {"face": "(1 0 0)", "termination": "half a plane of Co, with 2 Se at 1.40 Å beneath it as cut"}, "method": {"name": "r²SCAN on a slab", "program": "dft", "known_error": "In our r²SCAN tests on four faces of Fe and Ni, work functions were 0.25 to 1.0 eV too low, and Fe's mean surface energy matched measurement; other magnets' are untested."}, "notes": ["The slab was started in the crystal's magnetic order, and no other was tried at the face.", "The surface stress is rough: in our test on one face of a metal, it went from 0.8 to 1.9 N/m with the mesh and the thickness.", "The moments are sizes, for each element's outermost atoms, however deep those lie. Each is within a sphere whose radius is about 0.4 of its atom's shortest bond, so a change in that bond at the face changes the value by that alone.", "The cut leaves half of one plane on each side, and a face that ends in a whole plane can have very different values.", "The cut breaks 12.4 Co–Se (2.54 to 2.58 Å) and 4.1 Co–Rh (2.75 Å) bonds per nm², for the two new faces together.", "The slab is bare and stoichiometric. A learned potential (PET-OMat) chose its cut and starting positions, from which r²SCAN relaxed it. A reconstruction may have been missed, and no other thickness was tried.", "The remaining notes are on the crystal's structure and ground state.", "A real form can lie above another if it is made at high pressure or temperature. DFT can also misrank two forms, as r²SCAN puts rutile above anatase, and hcp Co above bcc.", "A non-collinear magnetic order, of which none was calculated, may be lower.", "r²SCAN can give a metal moments that are too large, or that the real one lacks, and can choose the wrong order."], "caution": "Some of these results are doubtful; see the notes after them.", "structure": {"cell": {"a": 12.608, "b": 3.728, "c": 6.479, "beta": 121.24}, "sites": [["Co", "2a", 0, 0, 0], ["Rh", "4i", 0.2553, 0, 0.265], ["Se", "4i", 0.1294, 0, 0.4578], ["Se", "4i", 0.3689, 0, 0.034]], "relaxed_in": "r²SCAN", "starting_structure": "a calculated one from the Materials Project", "slab": {"atoms": 28, "thickness_A": 10.8, "surface_cell": {"a": 7.47, "b": 7.48, "gamma": 59.8}}}, "values": {"surface_energy_J_per_m2": 0.52, "work_function_eV": null, "tensile_surface_stress_averaged_over_directions_N_per_m": 0.6, "outer_atoms_move_out_from_slab_middle_A": {"Co": -0.33}, "moment_within_spheres_of_topmost_atoms_μB": {"Co": 2.18}, "their_moment_within_spheres_in_the_crystal_μB": {"Co": 2.19}}, "ground_state": {"method": "r²SCAN", "program": "dft", "energy_above_hull_meV_per_atom": 34, "magnetic_order": "antiferromagnetic"}, "notes_on_the_results": {"notes": ["The crystal has next to no gap, but the slab has one of 0.42 eV, and its Fermi level is taken at the middle of that. So its levels are unreliable, and aren't given as values.", "Another cut of this face gives 0.7 J/m², as the mean of its two sides.", "The remaining notes are on the crystal's structure and ground state.", "The crystal lies 34 meV per atom above another structure of this formula, one from our own calculations in space group Fd-3m.", "The ground state's bands, in r²SCAN, touch or overlap only slightly, and that functional can close a real gap."]}, "run_times": {"this_property": ["The learned potential PET-OMat, first guess at the structure, which DFT may not use (14 atoms): 12 s on 4 vCPUs (AMD EPYC).", "The learned potential PET-OMat, screening and relaxations of candidate slabs, 3 runs (at most 96 atoms): from 61 s (1 face) to 5.9 min (16 faces) on 16 vCPUs, summing to 8.1 min.", "r²SCAN relaxation in a fixed cell, 5 runs (28 atoms, spin-polarised, cell with vacuum): from 62 s (30 k-points, 7 steps) to 6.5 min (30 k-points, 15 steps) on 16 vCPUs (AMD EPYC), summing to 13 min.", "r²SCAN single point, 8 runs (spin-polarised): from 78 s (14 atoms, 832 k-points) to 3.1 min (28 atoms, 72 k-points, cell with vacuum) on 16 vCPUs (AMD EPYC), summing to 16 min.", "r²SCAN single point with band energies (28 atoms, 64 k-points, bands at 20 k-points, spin-polarised, cell with vacuum): 3.5 min on 16 vCPUs (AMD EPYC).", "Together these used 11 vCPU-hours.", "These runs were for 5 cuts of its faces together."]}}